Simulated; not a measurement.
{"formula": "Gd5Sn3O", "space_group": "I4/mcm", "property": "relaxed structure and formation energy", "method": {"name": "r²SCAN", "program": "dft", "known_error": "On alloys and other crystals with few anions or none in our tests, it missed measured formation enthalpies by 0.05 eV per atom and volumes by 1.5% on average. Its competing phases and elements may have used one too. Put on one zero, their energies agreed within 0.13 meV per atom in nine of ten, but about one magnetic run in fifty ended in another state."}, "notes": ["A learned potential took the relaxation's first steps, and DFT finished it. No distortion of lower symmetry was looked for, except any that an order of spins or orbitals brings, so the crystal may be unstable against one.", "The values with spin–orbit coupling rest on a further run, with no atom moved and the spins started along c. All the others leave it out.", "The hull is built from a list of measured and predicted phases of these elements, in the same method. Most of those were relaxed by a learned potential and then loosely by DFT, which in a few left the potential's cell as it was.", "The states at the Fermi level are averaged over about 0.1 eV.", "A label such as Gd1 counts that element's sites, in the structure's order.", "Our list of phases has no other structure of this formula, so none was compared.", "r²SCAN can choose the wrong magnetic order in a metal."], "values": {"formation_energy_eV_per_atom": -1.401, "energy_above_hull_meV_per_atom": 0, "cohesive_energy_eV_per_atom": 5.04, "band_gap_eV": 0.0, "states_at_fermi_level_per_eV_per_atom": 0.33, "unenhanced_sommerfeld_coefficient_mJ_per_K2_per_mol_of_atoms": 0.78, "density_g_per_cm3": 8.09, "volume_Å3_per_atom": 26.42, "magnetic_order": "ferromagnetic", "kind_of_order_is_decided_in_this_method": true, "net_moment_μB_per_formula_unit": 38.0, "formation_energy_with_spin_orbit_eV_per_atom": -1.404, "band_gap_with_spin_orbit_eV": 0.0, "states_at_fermi_level_with_spin_orbit_per_eV_per_atom": 0.34, "dimensions_of_bonding": 3, "is_polar": false, "nearest_neighbours_Å": {"Gd–O": 2.27, "Sn–Sn": 3.07, "Gd–Sn": 3.18}, "neighbours": {"Gd1": "6 Sn (4 at 3.18 and 2 at 3.58 Å) and 8 Gd at 3.78 Å", "Gd2": "1 O at 2.27 Å, 5 Sn (2 at 3.22, 1 at 3.28 and 2 at 3.38 Å) and 6 Gd at 3.52 to 3.78 Å", "Sn1": "10 Gd (8 at 3.38 and 2 at 3.58 Å)", "Sn2": "1 Sn at 3.07 Å and 8 Gd (2 at 3.18, 4 at 3.22 and 2 at 3.28 Å)", "O": "4 Gd at 2.27 Å [OGd₄ tetrahedron, angles 105 to 112°]"}, "lowest_mixture_of_other_formulas": [{"formula": "Gd5Sn3", "space_group": "I4/mcm", "share_of_atoms": 0.415, "formation_energy_eV_per_atom": -0.842, "structure_is_by_analogy": true}, {"formula": "Gd5Sn4", "space_group": "Pnma", "share_of_atoms": 0.4, "formation_energy_eV_per_atom": -0.851, "structure_is_by_analogy": true}, {"formula": "Gd2O3", "space_group": "Ia-3", "share_of_atoms": 0.185, "formation_energy_eV_per_atom": -3.722, "structure_is_from": "the Materials Project"}], "energy_above_that_mixture_meV_per_atom": -22}, "structure": {"cell": {"a": 8.144, "c": 14.338}, "sites": [["Gd", "4c", 0, 0, 0], ["Gd", "16l", 0.1558, 0.6558, 0.1532], ["Sn", "4a", 0, 0, 0.25], ["Sn", "8h", 0.3669, 0.8669, 0], ["O", "4b", 0, 0.5, 0.25]], "relaxed_in": "r²SCAN", "before_relaxation": {"source": "a guess, made by putting other elements into another crystal's structure, and relaxing or resizing it with learned potentials", "space_group": "I4/mcm", "cell": {"a": 8.259, "c": 14.164}, "sites": [["Gd", "4c", 0, 0, 0], ["Gd", "16l", 0.1518, 0.6518, 0.1501], ["Sn", "4a", 0, 0, 0.25], ["Sn", "8h", 0.3562, 0.8562, 0], ["O", "4b", 0, 0.5, 0.25]]}}, "notes_on_the_results": {"notes": ["The formation energy is relative to ferromagnetic hcp Gd, grey Sn and O₂ molecules."]}, "run_times": {"relaxation_and_ground_state": ["The learned potential PET-OMat, first guess at the structure, which DFT may not use (18 atoms): 9 s on 4 vCPUs (AMD EPYC).", "r²SCAN single point, 4 runs (18 atoms, spin-polarised): from 30 s (3×3×3 k-mesh) to 44 s (72 k-points, light settings) on 4 vCPUs (AMD EPYC), summing to 2.4 min.", "r²SCAN single point, 16 runs (spin-polarised): from 21 s (18 atoms, 75 k-points, light settings) to 2.7 min (36 atoms, 100 k-points) on 16 vCPUs (AMD EPYC), summing to 11 min.", "r²SCAN relaxation, 2 runs (spin-polarised, 6 steps): 50 s (18 atoms, 5×5×5 k-mesh) and 2.0 min (36 atoms, 75 k-points) on 16 vCPUs (AMD EPYC).", "r²SCAN single point with band energies, 3 runs (18 atoms, 200 k-points, spin-polarised): from 35 s (bands at 15 k-points) to 61 s (bands at 61 k-points) on 16 vCPUs (AMD EPYC), summing to 2.2 min.", "r²SCAN single point with density of states (18 atoms, 75 k-points, 600-point k-mesh for the density of states, spin-polarised): 48 s on 16 vCPUs (AMD EPYC).", "r²SCAN+SOC single point with density of states (18 atoms, 75 k-points, 600-point k-mesh for the density of states): 18 min on 16 vCPUs (AMD EPYC).", "Together these used 9.4 vCPU-hours."]}}